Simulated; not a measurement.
{"formula": "LaZnIn5", "space_group": "P4/mmm", "property": "surface energy and work function", "of": {"face": "(0 0 1)", "terminations": ["2 In, with Zn at 1.51 Å beneath it as cut", "LaIn, with 2 In at 2.29 Å beneath it as cut"]}, "method": {"name": "r²SCAN on a slab", "program": "dft", "known_error": "In our r²SCAN tests, work functions were 0.2 eV too low on average and up to 0.7 (37 faces of 16 crystals), and five elements' mean surface energies within 21% of measurement; compounds' are untested."}, "notes": ["The surface stress is rough: in our test on one face of a metal, it went from 0.8 to 1.9 N/m with the mesh and the thickness.", "The cut breaks 16.9 In–In (3.34 Å) and 16.9 La–In (3.34 Å) bonds per nm², for the two new faces together.", "The slab's two sides differ, so its energy and stress are their means, and any pair of numbers is in the order of the terminations.", "The slab is bare and stoichiometric. A learned potential (PET-OMat) chose its cut and starting positions, from which r²SCAN relaxed it, with its middle held. A reconstruction may have been missed, and no other thickness was tried."], "values": {"mean_surface_energy_J_per_m2": 0.73, "work_function_eV": [4.27, 2.66], "mean_tensile_surface_stress_averaged_over_directions_N_per_m": 1.4, "outer_atoms_move_out_from_slab_middle_A": [{"In": 0.27}, {"La": -0.14, "In": -0.3}]}, "structure": {"cell": {"a": 4.865, "c": 7.593}, "sites": [["La", "1a", 0, 0, 0], ["Zn", "1b", 0, 0, 0.5], ["In", "1c", 0.5, 0.5, 0], ["In", "4i", 0, 0.5, 0.3011]], "relaxed_in": "r²SCAN", "starting_structure": "a calculated one from the Alexandria database", "slab": {"atoms": 14, "thickness_A": 15.2, "surface_cell": {"a": 4.87, "b": 4.87, "gamma": 90.0}}}, "ground_state": {"method": "r²SCAN", "program": "dft", "energy_above_hull_meV_per_atom": 37, "magnetic_order": "none"}, "notes_on_the_results": {"notes": ["Another cut of this face gives 0.72 J/m²."]}, "run_times": {"this_property": ["The learned potential PET-OMat, first guess at the structure, which DFT may not use (7 atoms): 13 s on 4 vCPUs (AMD EPYC).", "The learned potential PET-OMat, screening and relaxations of candidate slabs, 3 runs (at most 112 atoms): from 34 s (1 face) to 4.5 min (13 faces) on 16 vCPUs (AMD EPYC), summing to 5.8 min.", "r²SCAN relaxation in a fixed cell, 5 runs (cell with vacuum): from 21 s (14 atoms, 64 k-points, 5 steps) to 2.5 min (35 atoms, 24 k-points, 6 steps) on 16 vCPUs, summing to 5.9 min.", "r²SCAN single point, 6 runs: from 9 s (14 atoms, 576 k-points) to 67 s (42 atoms, 48 k-points, cell with vacuum) on 16 vCPUs (AMD EPYC), summing to 3.0 min.", "r²SCAN single point, 4 runs: from 40 s (7 atoms, 1,296 k-points) to 2.6 min (7 atoms, 1,248 k-points) on 4 vCPUs (Intel Xeon), summing to 6.1 min.", "Together these used 4.3 vCPU-hours.", "These runs were for 5 cuts of its faces together."]}}